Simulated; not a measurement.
{"property": "core-level binding energies and their shifts (XPS)", "molecule": "Se(SiMe3)2", "molecule_name": "bis(trimethylsilyl)selenium", "structure_from": "One conformer of a single free molecule, which r²SCAN+rVV10 in our DFT code relaxed from the learned potential OrbMol's. Some such vapours are largely dimers, and some of these compounds may never have been made.", "definition": "A binding energy is the energy that takes one electron out of that atom's core shell, with the other electrons relaxed and the nuclei held, as in the main line of an X-ray photoelectron spectrum (XPS). It counts from the vacuum level. A shift is this line less the other, so that a positive one is a higher binding energy. Its initial-state part is the change in the depth of the shell's Kohn–Sham level without a hole, and its final-state part is the rest, which is negative where the hole is better screened. Satellites, multiplets and vibrations are left out.", "method": "Plane-wave PAW DFT in VASP 6.6.1, in r²SCAN, HSE06, RPBE and PBEsol, all on that one structure, with a cutoff of 450 eV, real-space projectors, Gaussian smearing of 0.05 eV and a cube 19 Å wide, with the Coulomb kernel cut off. The PAW files are Se_GW, C, Si_GW and H. Each energy is the difference of two self-consistent total energies, with and without the hole (ΔSCF). The hole is spherical and has no spin, and the rest of the core is frozen. The runs have no spin. The electron leaves the molecule. With a hole the bands' fillings are held, with few or no empty bands, so VASP's warnings of too few bands and of their order are expected. The energy is minimised until a step gains under 3 meV, or for at most 40 steps (twice, if those still gain over 30), in PBEsol from the ground state's orbitals, and then in each other functional from the last one's. That aims at the state which grows out of the ground state, though where the hole pulls an empty level down, electrons can drift into it. Charges are Bader's, from critic2, and count the hole's own. They're only a rough guide to a shift, since a hole makes its atom's basin swell, and the border between two atoms of one element moves easily.", "scale": "The calculation gives only differences, so each functional is made to match one measured line of each element, which no shift depends on: Se 3d5/2 at 53.1 eV from the Fermi level in 2H-NbSe₂ (as given by Merentsov et al., 2023), with HSE06 made to match r²SCAN on H2Se gas instead; C 1s at 290.84 eV in CH4 gas (as given by Wang and Chong, 2025); Si 2p3/2 at 107.1 eV in SiH4 gas (our estimate from the 107.3 eV that Ozaki et al., 2016 give for Si 2p, which we take for the doublet's centre). ", "known_errors": "Our lab check was on free molecules. r²SCAN missed 90 measured shifts between two gases or two atoms of one by 0.14 eV on average, or 7% of their mean size (HSE06 by 0.16 eV, RPBE by 0.21 eV and PBEsol by 0.17 eV), and by 0.8 at most, and had the right sign in 86 of the 86 of 0.2 eV or more. That met our own marks. It didn't cover all of this molecule's elements. The scale of Se is set in a metallic crystal, and carries over to other materials less well. On such scales r²SCAN's binding energies of gases were off from measurements by -0.1 to +0.1 eV for Sn, -1.2 to -0.3 eV for Ti, -1.1 to -0.3 eV for Cr, +0.3 to +0.4 eV for Fe and +0.2 to +0.9 eV for Co (at most 0.3%), and no other element was tested. A distance between such a line and another element's has that error too, and shifts between like compounds should be surer. On the molecules by which we chose the PAW files, r²SCAN's shifts differed on average from those of all-electron PySCF, whose whole core relaxes, by 0.03 eV for Se (2%; 2 molecules; 0.03 eV in the final-state part alone), 0.05 eV for C (1%; 10 molecules; 0.03 eV in the final-state part alone) and 0.18 eV for Si (7%; 6 molecules; 0.11 eV in the final-state part alone). A line also depends on its structure: bonds 0.02 Å shorter moved one molecule's Hf 4f by 0.22 eV.", "lines": [{"line": "Se 3d5/2", "atom": "Se1", "which_is": "Se bonded to 2 Si", "atoms_like_it_with_itself": 1, "bond_lengths_ang": {"Si": [2.29, 2.29]}, "binding_energy_eV": {"r²SCAN": 59.88, "HSE06": 59.9, "RPBE": 59.68, "PBEsol": 59.69}, "shifts": [{"from": "free H2Se's Se bonded to 2 H", "eV": {"r²SCAN": -2.6, "HSE06": -2.57, "RPBE": -2.6, "PBEsol": -2.53}, "initial-state_part_in_r²SCAN_eV": -1.26, "final-state_part_in_r²SCAN_eV": -1.34}], "in_r²SCAN": {"bader_charge_without_and_with_the_hole_e": [-1.26, -0.69]}}, {"line": "C 1s", "atom": "C2", "which_is": "C bonded to 3 H and Si", "atoms_like_it_with_itself": 6, "bond_lengths_ang": {"H": [1.09, 1.09, 1.09], "Si": [1.87]}, "binding_energy_eV": {"r²SCAN": 289.73, "HSE06": 289.75, "RPBE": 289.69, "PBEsol": 289.78}, "shifts": [{"from": "free CH4's C bonded to 4 H", "eV": {"r²SCAN": -1.11, "HSE06": -1.09, "RPBE": -1.15, "PBEsol": -1.06}, "initial-state_part_in_r²SCAN_eV": -0.04, "final-state_part_in_r²SCAN_eV": -1.07}], "in_r²SCAN": {"bader_charge_without_and_with_the_hole_e": [-0.72, -1.4], "range_of_the_like_atoms'_initial-state_shifts_from_this_one_eV": [-0.01, 0.11]}}, {"line": "Si 2p3/2", "atom": "Si3", "which_is": "Si bonded to 3 C and Se", "atoms_like_it_with_itself": 2, "bond_lengths_ang": {"C": [1.87, 1.87, 1.87], "Se": [2.29]}, "binding_energy_eV": {"r²SCAN": 106.04, "HSE06": 106.06, "RPBE": 105.92, "PBEsol": 106.04}, "shifts": [{"from": "free SiH4's Si bonded to 4 H", "eV": {"r²SCAN": -1.06, "HSE06": -1.04, "RPBE": -1.18, "PBEsol": -1.06}, "initial-state_part_in_r²SCAN_eV": -0.03, "final-state_part_in_r²SCAN_eV": -1.03}], "in_r²SCAN": {"bader_charge_without_and_with_the_hole_e": [2.67, 1.54]}}], "agreement_of_the_functionals": {"shifts_whose_sign_they_agree_on": 3, "shifts_whose_sign_they_disagree_on": 0, "their_mean_span": "0.10 eV, or 6% of the shifts' mean size"}, "structure": {"about": "In Å. The atoms with lines are numbered.", "atoms": ["Se1 0.00 0.00 0.00", "C2 -2.08 1.86 1.76", "Si3 -0.15 -1.17 -1.97", "C -3.41 0.31 -0.52", "Si -1.90 1.28 -0.01", "C -1.69 2.77 -1.13", "H -3.37 -0.01 -1.56", "H -3.54 -0.58 0.10", "H -4.30 0.94 -0.41", "H -2.57 3.41 -1.07", "H -1.56 2.48 -2.17", "H -0.82 3.36 -0.83", "H -1.20 2.40 2.09", "H -2.23 1.01 2.43", "H -2.94 2.53 1.85", "C -1.35 -2.59 -1.81", "C -0.65 -0.07 -3.40", "C 1.57 -1.83 -2.25", "H -2.37 -2.25 -1.61", "H -1.06 -3.25 -0.99", "H -1.36 -3.18 -2.73", "H -1.67 0.30 -3.30", "H 0.02 0.78 -3.50", "H -0.60 -0.65 -4.33", "H 1.90 -2.44 -1.41", "H 1.60 -2.45 -3.15", "H 2.29 -1.02 -2.38"]}, "run_times": ["the ground state of a molecule in VASP, in PBEsol and then RPBE and then r²SCAN and then HSE06 (27 atoms): 462 s on 16 vCPUs (AMD EPYC).", "a core hole of a molecule in VASP, in PBEsol and then RPBE and then r²SCAN and then HSE06, 3 runs (27 atoms): 214 to 303 s each on 16 vCPUs (AMD EPYC, Intel Xeon)."]}